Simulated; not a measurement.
{"formula": "C4H7O3N", "space_group": "Pc", "property": "band gap", "method": {"name": "HSE06, without phonons or spin–orbit coupling, but for the values that name the coupling", "program": "dft", "known_error": "In our tests on crystals of molecules or rare-gas atoms, HSE06's gap was 2 to 4.6 eV narrower than our G₀W₀'s and 3.8 narrower than one measured band gap, though 0.3 above one edge of absorption."}, "notes": ["HSE06's band edges were sought on its k-mesh, at points where the ground state's bands lie at or near their edges, and where its own levels pointed to a narrower gap. So a place that symmetry doesn't fix is usually taken from those bands, and is only rough.", "Coordinates of k are in the reciprocal axes of the conventional cell."], "structure": {"cell": {"a": 5.614, "b": 5.093, "c": 9.386, "beta": 91.35}, "sites": [["C", "2a", 0, 0.0358, 0], ["C", "2a", 0.1787, 0.1785, 0.4769], ["C", "2a", 0.3482, 0.2265, 0.6021], ["C", "2a", 0.5084, 0.4552, 0.5728], ["H", "2a", 0.0796, 0.3585, 0.4518], ["H", "2a", 0.2524, 0.2734, 0.6993], ["H", "2a", 0.2772, 0.1329, 0.3809], ["H", "2a", 0.457, 0.0536, 0.6264], ["H", "2a", 0.7349, 0.236, 0.8978], ["H", "2a", 0.7976, 0.3715, 0.1373], ["H", "2a", 0.9115, 0.0387, 0.7881], ["O", "2a", 0.4654, 0.3831, 0.9793], ["O", "2a", 0.6987, 0.4653, 0.6581], ["O", "2a", 0.9674, 0.132, 0.1212], ["N", "2a", 0.876, 0.1131, 0.886]], "relaxed_in": "r²SCAN+rVV10", "starting_structure": "a measured one from the Crystallography Open Database"}, "values": {"band_gap_eV": 6.7, "gap_type": "indirect", "valence_top_at": "near k = (0.04, 0, 0.28)", "conduction_bottom_at": "zone-boundary point k = (0, 0.5, 0)", "least_direct_gap_eV": 6.84, "least_direct_gap_at": "zone-boundary point k = (0, 0.5, 0)", "band_gap_with_spin_orbit_eV": 6.7}, "ground_state": {"method": "r²SCAN+rVV10", "program": "dft", "energy_above_hull_meV_per_atom": 105, "band_gap_eV": 5.36, "magnetic_order": "none"}, "notes_on_the_results": {"notes": ["Spin–orbit coupling doesn't change the gap in r²SCAN on this structure, and so is taken not to change HSE06's."]}, "run_times": {"this_property": ["HSE06 single point with band energies (30 atoms, 24 k-points, bands at 7 k-points): 22 s on 16 vCPUs (AMD EPYC).", "r²SCAN single point (30 atoms, 36 k-points): 14 s on 4 vCPUs (AMD EPYC).", "r²SCAN single point (30 atoms, 150 k-points): 11 s on 16 vCPUs (AMD EPYC).", "r²SCAN single point with band energies, 3 runs (30 atoms, 36 k-points): from 7 s (bands at 27 k-points) to 14 s (bands at 91 k-points) on 16 vCPUs (AMD EPYC), summing to 28 s.", "r²SCAN+SOC single point with band energies (30 atoms, 36 k-points, with a search for the band edges over many further k-points): 32 s on 16 vCPUs (AMD EPYC).", "Together these used 26 vCPU-minutes.", "Of these, the runs added for a study of the band edges with spin–orbit coupling (methods run: r²SCAN, r²SCAN+SOC) used 20 vCPU-minutes.", "A calculation may also rest on runs that weren't added for it."]}}